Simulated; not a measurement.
{"formula": "Rb4B9S9", "space_group": "P-1", "property": "spin–orbit splittings at the band edges", "method": {"name": "r²SCAN with spin–orbit coupling", "program": "dft", "known_error": "In our tests on 11 semiconductors with no atom heavier than tellurium, r²SCAN's split-off energies were typically 5% under the measured ones (in Carrier and Wei, arXiv:cond-mat/0403409), while its gaps are usually too narrow, and its spin splittings have had only one test against measurement (Sakano et al., arXiv:1205.3005)."}, "notes": ["The bands, and so the gap, were made self-consistent with spin–orbit coupling, with no atom moved.", "The crystal has an inversion, which with time reversal keeps every level twofold, so no band's spins are split.", "Coordinates of k are in the reciprocal axes of the conventional cell.", "The remaining notes are on the crystal's structure and ground state.", "The gap in r²SCAN is typically 20 to 30% too narrow, by our tests."], "structure": {"cell": {"a": 10.089, "b": 10.194, "c": 10.687, "alpha": 91.57, "beta": 104.69, "gamma": 109.38}, "sites": [["Rb", "2i", 0.1144, 0.376, 0.1305], ["Rb", "2i", 0.1446, 0.007, 0.3728], ["Rb", "2i", 0.253, 0.6226, 0.4716], ["Rb", "2i", 0.3188, 0.3808, 0.7529], ["B", "2i", 0.135, 0.8179, 0.6862], ["B", "2i", 0.1675, 0.763, 0.1444], ["B", "2i", 0.3315, 0.9667, 0.0179], ["B", "2i", 0.368, 0.8558, 0.9122], ["B", "2i", 0.373, 0.0245, 0.8721], ["B", "2i", 0.4253, 0.2609, 0.2532], ["B", "2i", 0.438, 0.8636, 0.0839], ["B", "2i", 0.4503, 0.1416, 0.0211], ["B", "2i", 0.4902, 0.041, 0.1489], ["S", "2i", 0.0171, 0.2604, 0.4508], ["S", "2i", 0.0231, 0.6593, 0.2033], ["S", "2i", 0.1514, 0.9105, 0.0534], ["S", "2i", 0.2152, 0.7121, 0.7982], ["S", "2i", 0.2209, 0.0121, 0.7246], ["S", "2i", 0.3394, 0.7246, 0.1707], ["S", "2i", 0.4038, 0.3754, 0.3661], ["S", "2i", 0.4057, 0.2915, 0.0794], ["S", "2i", 0.4738, 0.1076, 0.3053]], "relaxed_in": "r²SCAN", "starting_structure": "a measured one from the Crystallography Open Database"}, "values": {"r²SCAN_gap_without_the_coupling_eV": 3.43, "r²SCAN_gap_with_the_coupling_eV": 3.43, "valence_top_at": "near k = (0.5, 0.08, −0.38)", "conduction_bottom_at": "zone-boundary point k = (−0.5, 0.5, 0.5)", "valence_spin_splitting_meV": 0, "valence_spin_splitting_coefficient_α_eV_Å": 0, "conduction_spin_splitting_meV": 0, "conduction_spin_splitting_coefficient_α_eV_Å": 0}, "ground_state": {"method": "r²SCAN", "program": "dft", "energy_above_hull_meV_per_atom": 0, "magnetic_order": "none"}, "notes_on_the_results": {"notes": ["Without the coupling, neither edge is a threefold level that lies clear of the other bands, so no split-off energy is given."]}, "run_times": {"this_property": ["r²SCAN+SOC single point with band energies (44 atoms, 18 k-points, with a search for the band edges over many further k-points): 68 s on 16 vCPUs (AMD EPYC)."]}}